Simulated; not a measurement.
{"formula": "K3Eu(PO4)2", "space_group": "P2_1/m", "property": "lattice thermal conductivity", "of": {"temperature_K": 600}, "method": {"name": "the phonons' Boltzmann equation with three-phonon, four-phonon and isotope scattering but none by spins, and wave-like tunnelling between branches, on forces from r²SCAN", "program": "The DFT code, phono3py 4.13 and FourPhonon 1.3, with our own scripts for the force constants", "known_error": "In our tests near 300 K, some in PBEsol, crystals that were too anharmonic for this method or had imaginary modes came out at 0.3 to 4 times the measured value."}, "notes": ["The forces are those of the ferromagnetic state that was calculated, at 0 K. Heat that the spins carry is left out, and so is their scattering of phonons. That scattering would lower the lattice's part, above all where the spins are disordered. In our test at 300 K, MnF₂, MnO and MnTe, and NiO and Fe₂O₃ with a U, came out at 0.7 to 1.4 times their measured conductivities, but Cr₂O₃ at 3.4 times.", "An element's sites are numbered in the order in which the structure lists them.", "Wavevectors q are in the reciprocal axes of the conventional cell.", "The remaining notes are on the crystal's structure and ground state.", "r²SCAN puts Eu's filled 4f levels too high, which narrows the gap of a compound of divalent Eu or closes it, and its volume can be 5% too small. It also binds trivalent Eu too weakly, by about 0.6 eV for each Eu atom beyond its usual error, in our test against measurement.", "Beside the open 4f shell of trivalent Ce, Eu or Yb, the gap in r²SCAN usually opens at the 4f levels, and was 4 to 8 times too narrow in our tests on five oxides.", "r²SCAN can choose the wrong magnetic order, or give one to a crystal that really has none."], "caution": "Some of these results are doubtful; see the notes after them.", "structure": {"cell": {"a": 7.391, "b": 5.668, "c": 9.479, "beta": 90.76}, "sites": [["K", "2e", 0.0071, 0.25, 0.1907], ["K", "2e", 0.3014, 0.25, 0.9177], ["K", "2e", 0.8632, 0.25, 0.5908], ["Eu", "2e", 0.5076, 0.25, 0.2896], ["P", "2e", 0.3095, 0.25, 0.5727], ["P", "2e", 0.7346, 0.25, 0.9115], ["O", "2e", 0.2154, 0.25, 0.4259], ["O", "2e", 0.5143, 0.25, 0.5455], ["O", "2e", 0.6754, 0.25, 0.0676], ["O", "2e", 0.9401, 0.25, 0.8993], ["O", "4f", 0.2553, 0.028, 0.6569], ["O", "4f", 0.3443, 0.5275, 0.162]], "relaxed_in": "r²SCAN", "starting_structure": "a measured one from the Crystallography Open Database"}, "values": {"conductivity_W_per_m_K": null}, "ground_state": {"method": "r²SCAN", "program": "dft", "energy_above_hull_meV_per_atom": 0, "magnetic_order": "ferromagnetic", "kind_of_order_is_decided_in_this_method": false}, "notes_on_the_results": {"notes": ["The conductivity isn't settled, since the calculation gives its phonons a mean width of 10.8% of their frequencies, which is too wide for the method, whose limit is 8%. That width may be the method's error, since the crystal has stiff bonds, with phonons up to 1111 cm⁻¹, and where such bonds swing, as in a molecular ion, this method can overstate four-phonon scattering. Without four-phonon scattering, whose calculated rates are unsure once they are so high, the mean width would be 4.1%. The fitted force constants give no imaginary phonon.", "The solution itself came to 0.79 W/(m K), as a mean over directions. That and the figures below may be far off, and count as no values. In our tests, crystals that were too anharmonic mostly came out at 0.4 to 0.9 times their measured conductivities, but CuI at 4 times. The force constants were fitted to the forces in 70 randomly displaced supercells, with Born charges found by perturbation theory with PBEsol+U, on the crystal as relaxed in that, with a U of 8.8 eV on Eu.", "By direction, the solution came to 0.68 W/(m K) along a, 0.89 along b and 0.82 along c.", "The heat capacity is 2.62 MJ/(m³ K). In displacements as large as classical thermal motion's, the cubic forces are 22% of the harmonic ones. The strongest bonds set that figure, which says little of a loosely held atom. Over all the modes, most of which carry little heat, the phonons' widths are on average 10.8% of their frequencies, and would be 4.1% without four-phonon scattering. Four-phonon collisions make 29% of the scattering of those that carry the heat.", "Half of the heat is carried by phonons below 52 cm⁻¹, and nine tenths below 246, in a spectrum that reaches 1111 and whose widest gap runs from 600 to 928. Half is carried by free paths of over 3.4 nm, in modes that hold 0.64% of the heat capacity. Half is carried by phonons that are faster than 2.7 km/s, and half by those that live longer than 1.4 ps. These medians follow whichever modes still carry the heat, so more scattering can raise them.", "By frequency, in steps of 100 cm⁻¹ from zero, the shares of the heat are 77, 10, 5, 1, 0 and 4%, with 3% above 600. By branch, counted from the lowest at each wavevector, the first 6 carry 21, 25, 11, 16, 1 and 2%, and the other 78 together 25%.", "These are the 8 modes with the largest shares of the heat on this mesh of 175 wavevectors, each with its number of equivalent wavevectors, its frequency, speed and lifetime, and their joint share: branch 4 at q = (0, 0, 1/5), ×2, 42 cm⁻¹, 5.7 km/s, 2.9 ps, 4.7%; branch 4 at q = (1/5, 0, 0), ×2, 43 cm⁻¹, 4.3 km/s, 2.9 ps, 3.9%; branch 2 at q = (0, 0, 1/5), ×2, 20 cm⁻¹, 2.8 km/s, 8.4 ps, 3.4%; branch 1 at q = (0, 1/7, 1/5), ×4, 30 cm⁻¹, 2.9 km/s, 3.4 ps, 3.0%; branch 3 at q = (0, 1/7, 0), ×2, 44 cm⁻¹, 4.6 km/s, 2.1 ps, 2.9%; branch 2 at q = (0, 1/7, 1/5), ×4, 36 cm⁻¹, 3.1 km/s, 2.8 ps, 2.9%; branch 1 at q = (0, 1/7, 0), ×2, 22 cm⁻¹, 2.8 km/s, 5.5 ps, 2.7%; branch 2 at q = (1/5, 0, 0), ×2, 25 cm⁻¹, 2.7 km/s, 4.8 ps, 2.5%. The modes nearest Γ also stand for the longer waves that the mesh misses, so their shares, and those of the lowest frequencies, depend on the mesh. The four-phonon rates are sampled at random, so the lifetime and share of a mode that is scattered mostly that way can be far off.", "It would be 30% higher without four-phonon scattering, the same with one isotope of each element, and the same by relaxation times. Tunnelling between modes gives 56% of it, or 0.44 W/(m K), which is left out of the shares of the heat above. Our own correction for the longest sound waves, which phono3py's mesh samples poorly, gives 8% of the conductivity. In grains of 100 nm, whose walls scatter every phonon, it is 0.77 W/(m K), or 97% as much. That includes 0.44 W/(m K) of tunnelling, which was calculated again with the walls' scattering added to the modes' widths. Of the heat in those grains, tunnelling aside, half is carried below 53 cm⁻¹ and nine tenths below 254, and the lowest three branches carry 55%. With tunnelling, the conductivity within such a grain is 0.66 W/(m K) along a, 0.87 along b and 0.79 along c. Tunnelling isn't calculated again for the mean values without four-phonon scattering and with one isotope of each element, but is held at 0.44 W/(m K).", "By the fitted force constants, the lowest optical mode at Γ is 37 cm⁻¹, moving the atoms mostly along b, with 72% of its kinetic energy on O (48% on O2 and 21% on O5) and 13% on Eu; and the lowest mode of the waves that double the cell, at q = (1/2, 0, 0), is 33 cm⁻¹, moving the atoms mostly along b, with 50% of its kinetic energy on Eu and 35% on O (11% on O2). Under 40 cm⁻¹ the fit can be off by tens of cm⁻¹, and can hide a weak instability. A mode can be low because its atoms are heavy, so these shares needn't show which atom is held most loosely.", "At 600 K its phonons are strongly damped. Heat then also shifts their frequencies, which is left out, and can change the value by a third or more. The widths and the four-phonon share may be too high, and the conductivity too low, since the crystal has stiff bonds, with phonons up to 1111 cm⁻¹, and where such bonds swing, as in a molecular ion, this method can overstate four-phonon scattering.", "A separate calculation of its harmonic spectrum, by frozen waves, found no imaginary mode at its own wavevectors.", "The remaining notes are on the crystal's structure and ground state.", "Learned potentials relaxed some other structures of this formula and put them higher, and DFT didn't calculate them, so one may still be lower.", "Its Eu has a moment of about 6 μB, which marks it as trivalent, or nearly so. The real trivalent ion has no moment in its ground state, since its orbital moment, which is left out here, cancels its spin. r²SCAN also puts its one empty majority-spin 4f level at or just above the Fermi level, which closes any real gap or makes it far too narrow.", "The magnetic order is undecided, since the lowest states are too close to rank with confidence."]}, "run_times": {"this_property": ["Drawing of randomly displaced supercells: 4 s on 4 vCPUs (Intel Xeon).", "r²SCAN single point, 74 runs (spin-polarised): from 61 s (84 atoms, 18 k-points) to 21 min (140 atoms, 40 k-points) on 16 vCPUs, summing to 4.5 h.", "PBEsol+U single point, 2 runs (28 atoms, 24 k-points, spin-polarised): 26 to 28 s each on 4 vCPUs.", "PBEsol+U single point (28 atoms, 96 k-points, spin-polarised): 23 s on 16 vCPUs (AMD EPYC).", "PBEsol+U search for the lowest filling of the orbitals (28 atoms, 8 k-points, spin-polarised, light settings): 2.1 min on 4 vCPUs (Intel Xeon).", "PBEsol+U relaxation (28 atoms, 24 k-points, spin-polarised, 6 steps): 21 s on 16 vCPUs (AMD EPYC).", "PBEsol+U single point with band energies, 3 runs (28 atoms, 96 k-points, spin-polarised): from 20 s (bands at 27 k-points) to 34 s (bands at 64 k-points) on 16 vCPUs (AMD EPYC), summing to 87 s.", "PBEsol+U DFPT permittivity and Born charges with their ground state (28 atoms, 48 k-points, 64-point k-mesh for the field's response in a reduced basis, spin-polarised): 7.6 min on 16 vCPUs (AMD EPYC).", "phono3py and FourPhonon, phonon Boltzmann transport with three-phonon scattering and randomly sampled four-phonon processes, after a fit of force constants to given forces (28 atoms, 175 three-phonon q-points): 7.1 min on 16 vCPUs (Intel Xeon).", "Together these used 77 vCPU-hours."]}}